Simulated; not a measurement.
{"formula": "CaMn5Cl12", "space_group": "C2/m", "property": "magnetic ground state among collinear orders", "method": {"name": "r²SCAN+U+rVV10 (U = 1.7 eV on Mn)", "program": "dft", "known_error": "On oxides and halides with a U in our tests, it told rightly whether a magnet has a net moment or is an antiferromagnet in 158 of 184, missed measured ordered moments by 0.3 μB on average, and gave an order to 10 of 11 that really have none. Its competing phases and elements may have used any of our builds. Put on one zero, their energies agreed within 0.13 meV per atom in nine of ten, but about one magnetic run in fifty ended in another state."}, "notes": ["The moments are spins alone, and a site's is that within a sphere whose radius is about 0.4 of its atom's shortest bond.", "A label such as Mn1 counts that element's sites, in the structure's order.", "In our tests on five chlorides and bromides, the gap in r²SCAN with a U was up to 1.5 eV too narrow."], "caution": "Some of these results are doubtful; see the notes after them.", "structure": {"cell": {"a": 6.492, "b": 11.245, "c": 11.813, "beta": 100.55}, "sites": [["Ca", "2a", 0, 0, 0], ["Mn", "2d", 0, 0.5, 0.5], ["Mn", "4g", 0, 0.3334, 0], ["Mn", "4h", 0, 0.1666, 0.5], ["Cl", "4i", 0.1268, 0, 0.3816], ["Cl", "4i", 0.3124, 0, 0.8769], ["Cl", "8j", 0.1279, 0.3336, 0.3829], ["Cl", "8j", 0.2177, 0.1767, 0.1232]], "relaxed_in": "r²SCAN+U+rVV10 (U = 1.7 eV on Mn)", "starting_structure": "a calculated one from the Alexandria database"}, "values": {"magnetic_order": "ferrimagnetic", "kind_of_order_is_decided_in_this_method": false, "net_moment_μB_per_formula_unit": 5.0, "magnetisation_T": 0.14, "site_moments_μB": {"Mn1": 4.52, "Mn2": -4.49, "Mn3": 4.52, "Cl1": 0.07, "Cl2": -0.05, "Cl3": 0.07, "Cl4": -0.05}, "list_of_orders": [{"order": "the ground state's order (spins opposed in none of the Mn1–Mn3 pairs at 3.75 Å, none of the Mn2–Mn2 pairs at 3.75 Å and all of the Mn1–Mn2 pairs at 6.20 Å)", "energy_meV_per_magnetic_atom": -0.4}, {"order": "spins opposed in none of the Mn1–Mn3 pairs at 3.75 Å, none of the Mn2–Mn2 pairs at 3.75 Å and half of the Mn1–Mn2 pairs at 6.20 Å", "energy_meV_per_magnetic_atom": -0.2}, {"order": "parallel spins", "energy_meV_per_magnetic_atom": 0}, {"order": "spins opposed in all of the Mn1–Mn3 pairs at 3.75 Å, none of the Mn2–Mn2 pairs at 3.75 Å and none of the Mn1–Mn2 pairs at 6.20 Å", "energy_meV_per_magnetic_atom": 1.8}]}, "ground_state": {"method": "r²SCAN+U+rVV10", "program": "dft", "energy_above_hull_meV_per_atom": 12}, "notes_on_the_results": {"notes": ["By their coarse meshes of k-points, the list's energies can be several meV off.", "The magnetic order is undecided, since the lowest states are too close to rank with confidence. One of them has opposed spins and no net moment, and the values are for another. Spins are parallel out to 3.75 Å, and opposed in all of the Mn1–Mn2 pairs at 6.20 Å and in all of the Mn2–Mn3 pairs at 6.20 Å.", "This is the lowest state found from 36 collinear starts. The list's distances and energies, per Mn, are from rougher runs with fewer k-points, on the structure relaxed from parallel spins. With the full k-points, and relaxed only where that promised a gain, this state lies 0.4 meV per Mn below parallel spins. Relaxing this order promised next to no gain, so its structure is the one to which the parallel start relaxed. In the rougher runs, an opposed order at +2.1 meV per Mn has a gap in r²SCAN+U+rVV10 that is 0.33 eV wider than parallel spins'. The list leaves out further states, from +1.2 up."]}}